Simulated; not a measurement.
{"series": "Binding of C₆H₄O₂²⁻, to give Fe(III) with n × catecholate, at a net charge of +3 − 2n", "what_changes": "the number of ligands, n", "about": "These values are gathered from the members' own records, and the series may have further members that aren't given here. A pair of members is compared in the methods that have both. The methods disagree on it if two put it in opposite orders, each by more than any stated margin, and it's otherwise too close to tell if one is within that margin. Signs are counted likewise. A percentage is null where the mean size is within the margin. Agreement between methods doesn't show that they're right.", "quantities": [{"quantity": "log₁₀ K of binding, with 12 outer waters", "methods_and_checks": ["Single points in def2-TZVPD and SMD water, with any CCSD(T) in a local approximation (DLPNO) and near its basis limit, on B3LYP-D4's structures and vibrations of the lowest forms that a learned potential proposed, at 25 °C. Any CCSD(T) has ωB97M-V's outer waters. All methods share their arrangements, which scatter by about 6 kJ/mol a solute, so small differences between members may be chance. Against 553 binding constants that were measured, or follow from measured constants, ωB97M-V's values with 12 outer waters were 2.5 powers of ten off on average (50% of their mean size), with a mean error of +1.8. The other methods' average misses were: PBE0-D3(BJ) 3.3, r²SCAN-D4 2.9, CCSD(T) 2.5 (on 131). Between like-charged cases that differ only in the ion or the ligand, the 2741 changes were off by 67% of their measured mean size, and 92% of the 1754 of a power of ten or more had the right sign. Within one oxidation state, the 2708 changes were off by 67% of their measured mean size, and 92% of the 1736 of a power of ten or more had the right sign. The check of ωB97M-V, whose marks were 2 powers of ten, 50% and 85%, was missed."], "members": [{"member": "n = 1", "note": "[Fe(H₂O)₆]³⁺ + C₆H₄O₂²⁻ ⇌ [Fe(C₆H₄O₂)(H₂O)₄]⁺ + 2 H₂O. For a cluster of [Fe(C₆H₄O₂)(H₂O)₄]⁺: Its C₆H₄O₂ has a spin population of 0.8 in ωB97M-V, and so is largely a radical. The centre's oxidation state is only formal. Its record lists a doubt.", "ωB97M-V": 22.7, "PBE0-D3(BJ)": 24.5, "r²SCAN-D4": 24.4}, {"member": "n = 2", "note": "[Fe(C₆H₄O₂)(H₂O)₄]⁺ + C₆H₄O₂²⁻ ⇌ [Fe(C₆H₄O₂)₂(H₂O)₂]⁻ + 2 H₂O. For a cluster of [Fe(C₆H₄O₂)(H₂O)₄]⁺: Its C₆H₄O₂ has a spin population of 0.8 in ωB97M-V, and so is largely a radical. The centre's oxidation state is only formal. Its record lists a doubt.", "ωB97M-V": 20.3, "PBE0-D3(BJ)": 18.0, "r²SCAN-D4": 17.2}, {"member": "n = 3", "note": "[Fe(C₆H₄O₂)₂(H₂O)₂]⁻ + C₆H₄O₂²⁻ ⇌ [Fe(C₆H₄O₂)₃]³⁻ + 2 H₂O.", "ωB97M-V": 11.3, "PBE0-D3(BJ)": 10.8, "r²SCAN-D4": 9.9}], "agreement": {"margin": 0.5, "all methods": {"on_each_member's_sign": {"agree": 3, "disagree": 0}, "on_each_pair's_order": {"agree": 3, "disagree": 0}}, "PBE0-D3(BJ) against ωB97M-V": {"on_each_member's_sign": {"agree": 3, "disagree": 0}, "on_each_pair's_order": {"agree": 3, "disagree": 0}, "mean_difference": -0.333, "mean_absolute_difference_as_percent_of_the_mean_size": 8.5, "mean_absolute_difference_in_changes_between_members_as_percent_of_their_mean_size": 36.0}, "r²SCAN-D4 against ωB97M-V": {"on_each_member's_sign": {"agree": 3, "disagree": 0}, "on_each_pair's_order": {"agree": 3, "disagree": 0}, "mean_difference": -0.933, "mean_absolute_difference_as_percent_of_the_mean_size": 11.4, "mean_absolute_difference_in_changes_between_members_as_percent_of_their_mean_size": 42.1}}}, {"quantity": "log₁₀ K of binding, with no outer waters", "methods_and_checks": ["Single points in def2-TZVPD and SMD water, with any CCSD(T) in a local approximation (DLPNO) and near its basis limit, on B3LYP-D4's structures and vibrations of the lowest forms that a learned potential proposed, at 25 °C. Each species' form was chosen by ωB97M-V, allowing for outer waters, and so needn't be its lowest without them, or in another method. Against 553 binding constants that were measured, or follow from measured constants, ωB97M-V's values with no outer waters were 9.3 powers of ten off on average (185% of their mean size), with a mean error of +9.3. The other methods' average misses were: PBE0-D3(BJ) 10.0, r²SCAN-D4 10.1, LC-ωPBE-D3(BJ) 10.4, CCSD(T) 9.1 (on 188). Between like-charged cases that differ only in the ion or the ligand, the 2741 changes were off by 121% of their measured mean size, and 93% of the 1754 of a power of ten or more had the right sign. Within one oxidation state, the 2708 changes were off by 120% of their measured mean size, and 93% of the 1736 of a power of ten or more had the right sign. The check of ωB97M-V, whose marks were 2 powers of ten, 50% and 85%, was missed."], "members": [{"member": "n = 1", "note": "[Fe(H₂O)₆]³⁺ + C₆H₄O₂²⁻ ⇌ [Fe(C₆H₄O₂)(H₂O)₄]⁺ + 2 H₂O. For [Fe(C₆H₄O₂)(H₂O)₄]⁺: Its C₆H₄O₂ has a spin population of 1.0 in ωB97M-V, and so is largely a radical. The centre's oxidation state is only formal. Its record lists a doubt.", "ωB97M-V": 52.9, "PBE0-D3(BJ)": 52.5, "r²SCAN-D4": 51.8, "LC-ωPBE-D3(BJ)": 55.9}, {"member": "n = 2", "note": "[Fe(C₆H₄O₂)(H₂O)₄]⁺ + C₆H₄O₂²⁻ ⇌ [Fe(C₆H₄O₂)₂(H₂O)₂]⁻ + 2 H₂O. For [Fe(C₆H₄O₂)(H₂O)₄]⁺: Its C₆H₄O₂ has a spin population of 1.0 in ωB97M-V, and so is largely a radical. The centre's oxidation state is only formal. Its record lists a doubt.", "ωB97M-V": 27.6, "PBE0-D3(BJ)": 28.8, "r²SCAN-D4": 31.6, "LC-ωPBE-D3(BJ)": 26.8}, {"member": "n = 3", "note": "[Fe(C₆H₄O₂)₂(H₂O)₂]⁻ + C₆H₄O₂²⁻ ⇌ [Fe(C₆H₄O₂)₃]³⁻ + 2 H₂O.", "ωB97M-V": 20.2, "PBE0-D3(BJ)": 19.1, "r²SCAN-D4": 18.9, "LC-ωPBE-D3(BJ)": 20.1}], "agreement": {"margin": 0.5, "all methods": {"on_each_member's_sign": {"agree": 3, "disagree": 0}, "on_each_pair's_order": {"agree": 3, "disagree": 0}}, "PBE0-D3(BJ) against ωB97M-V": {"on_each_member's_sign": {"agree": 3, "disagree": 0}, "on_each_pair's_order": {"agree": 3, "disagree": 0}, "mean_difference": -0.1, "mean_absolute_difference_as_percent_of_the_mean_size": 2.7, "mean_absolute_difference_in_changes_between_members_as_percent_of_their_mean_size": 7.0}, "r²SCAN-D4 against ωB97M-V": {"on_each_member's_sign": {"agree": 3, "disagree": 0}, "on_each_pair's_order": {"agree": 3, "disagree": 0}, "mean_difference": 0.533, "mean_absolute_difference_as_percent_of_the_mean_size": 6.4, "mean_absolute_difference_in_changes_between_members_as_percent_of_their_mean_size": 16.2}, "LC-ωPBE-D3(BJ) against ωB97M-V": {"on_each_member's_sign": {"agree": 3, "disagree": 0}, "on_each_pair's_order": {"agree": 3, "disagree": 0}, "mean_difference": 0.7, "mean_absolute_difference_as_percent_of_the_mean_size": 3.9, "mean_absolute_difference_in_changes_between_members_as_percent_of_their_mean_size": 11.6}}}, {"quantity": "the product's shortest bond from the centre to that ligand, in Å", "methods_and_checks": ["B3LYP-D4 in C-PCM water, with no outer waters. Each species' form was chosen by ωB97M-V, allowing for outer waters, and so needn't be its lowest without them, or in another method."], "members": [{"member": "n = 1", "note": "In [Fe(C₆H₄O₂)(H₂O)₄]⁺. For [Fe(C₆H₄O₂)(H₂O)₄]⁺: Its C₆H₄O₂ has a spin population of 1.0 in ωB97M-V, and so is largely a radical. The centre's oxidation state is only formal.", "B3LYP-D4": 2.036}, {"member": "n = 2", "note": "In [Fe(C₆H₄O₂)₂(H₂O)₂]⁻.", "B3LYP-D4": 1.986}, {"member": "n = 3", "note": "In [Fe(C₆H₄O₂)₃]³⁻.", "B3LYP-D4": 2.049}]}]}